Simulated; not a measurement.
{"formula": "Rh2AgZn3", "space_group": "Cmmm", "property": "optical response and colour of a metal", "method": {"name": "r²SCAN", "program": "dft", "known_error": "In our tests on 21 metals, its reflectance near 633 nm missed the measured one by 4 percentage points in the median, but by 19 to 28 in copper, TiN and AuAl₂, and in an earlier test by 38 in VN."}, "notes": ["The spectrum is that of independent particles, without local fields or spin–orbit coupling. The free electrons' damping isn't calculated, but taken as 0.1 eV. The transitions between bands are smeared by 0.1 eV, and their lifetimes, which would smooth peaks and dips, are left out.", "A reflectance is a flat surface's at normal incidence, and the colour is that of its mirror reflection in daylight. They and ε are means over polarisations. The film is free-standing and has that mean ε, and the sunlight is AM1.5G. The sphere is far smaller than the wavelength, and a value for a range is a mean over photon energy.", "The lowest plasmon is taken as the first energy at which ε₁ rises through zero with an ε₂ under 2, or under 5 if that zero is sharp. The strongest peak of energy loss can lie far higher. Over 8 eV ε₁ often grazes zero, so the plasmon can be many eV wide, and another zero could have counted. Its energy hasn't been tested against measurement."], "values": {"unscreened_plasma_energy_of_free_electrons_eV": 4.77, "least_unscreened_plasma_energy_over_polarisations_eV": 4.41, "polarisation_of_plasmon_and_onset": "along a", "lowest_plasmon_eV": 12.93, "interband_onset_eV": null, "reflectance_percent": {"450 nm": 49, "550 nm": 56, "633 nm": 57, "650 nm": 57}, "permittivity_at_633_nm": {"ε1": -3.2, "ε2": 19}, "interband_ε2": {"0.5 eV": 21, "0.75 eV": 30, "1 eV": 31, "1.25 eV": 31, "1.5 eV": 26, "2 eV": 18, "3 eV": 10, "5 eV": 6.5}, "plasmonic_quality_−ε1/ε2_at_633_nm": 0.17, "colour_CIELAB": {"L*": 79, "a*": -1, "b*": 6, "C*": 6}, "sunlight_absorbed_by_an_opaque_piece_percent": 42, "daylight_through_a_10_nm_film_percent": 27, "width_of_hyperbolic_range_eV": 0.0, "absorption_of_a_small_sphere_in_water_um2_per_um3": {"400 to 700 nm": 20, "700 to 1350 nm": 5.1}, "mean_interband_ε2_from_800_to_2500_nm": 29}, "structure": {"cell": {"a": 4.226, "b": 12.736, "c": 3.096}, "sites": [["Rh", "4i", 0, 0.3398, 0], ["Ag", "2a", 0, 0, 0], ["Zn", "2c", 0.5, 0, 0.5], ["Zn", "4j", 0, 0.1771, 0.5]], "relaxed_in": "r²SCAN", "starting_structure": "a calculated one from the Alexandria database"}, "ground_state": {"method": "r²SCAN", "program": "dft", "energy_above_hull_meV_per_atom": 0, "magnetic_order": "none"}, "notes_on_the_results": {"notes": ["The free electrons' plasma energy is 4.77 eV (5.0 along a, 4.9 along b and 4.4 along c). The plasmon is given for light polarised along a, where the crystal conducts best. That polarisation's ε₁ first rises through zero at 3.34 eV, but with an ε₂ of 7.3 that is too damped to count as a plasmon. The lowest zero that is sharp, or has little loss, is the plasmon at 12.93 eV.", "Up to 8 eV, the mean ε₂ of the transitions between bands has a local peak of 32 at 0.9 eV. For light polarised along a, the ε₂ of the transitions between bands is already over 1 at 0.3 eV, the lowest energy that is looked at, so no onset is given. A clear window, in which it stays under 1 just above the plasmon, is looked for only where the plasmon lies under 5 eV.", "At 633 nm, by axis, ε is −4.8 + 17i along a, −6.6 + 19i along b and 1.8 + 20i along c. Depending on the polarisation, it reflects 58% along a, 60% along b and 52% along c, a contrast of 8 points.", "The absorption of a small sphere of it in water has no strong, clear peak between 0.5 and 5 eV, but rises to 67 μm² per μm³ by 5 eV. The sphere's plasmon needs ε₁ near −3.5 and a small ε₂.", "From 3.34 eV to 4.62 eV, ε₁ is negative for one polarisation and positive for another, and that is the widest of several such stretches. But to count as hyperbolic it has to be larger in size than ε₂ in both, and no such range is 0.05 eV wide. Within that stretch it comes nearest at 4.32 eV, where ε is 3.3 + 8.9i along a, 3.3 + 7.0i along b and −2.5 + 7.2i along c."]}, "run_times": {"this_property": ["r²SCAN single point with independent-particle optics (6 atoms, 720 k-points, 360-point k-mesh for the optics, 83 bands, k·p interpolation between the k-points): 71 s on 4 vCPUs (AMD EPYC)."]}}